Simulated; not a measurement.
{"formula": "Zr2V3Mo", "space_group": "R-3m", "property": "magnetic ground state among collinear orders", "method": {"name": "r²SCAN", "program": "dft", "known_error": "On metals of V to Ni other than oxides and halides in our tests, it told rightly whether a magnet has a net moment or is an antiferromagnet in 82 of 96, made strong magnets' net moments 14% too large on average, and gave moments to 13 of 22 that have no magnetic order. Its competing phases and elements may have used any of our builds. Put on one zero, their energies agreed within 0.13 meV per atom in nine of ten, but about one magnetic run in fifty ended in another state."}, "notes": ["The moments are spins alone, and a site's is that within a sphere whose radius is about 0.4 of its atom's shortest bond.", "The polarisation is averaged over about 0.1 eV.", "Moments that are too large can reverse the polarisation's sign, as they do in iron.", "In our tests r²SCAN made most magnetic metals' net moments too large, a few by over half. A weak moment can be several times too large, and even a large one may not be real."], "caution": "Some of these results are doubtful; see the notes after them.", "structure": {"cell": {"a": 5.368, "c": 12.264}, "sites": [["Zr", "6c", 0, 0, 0.3743], ["V", "9d", 0.5, 0, 0.5], ["Mo", "3a", 0, 0, 0]], "relaxed_in": "r²SCAN", "starting_structure": "a calculated one from the Alexandria database"}, "values": {"magnetic_order": "ferrimagnetic", "kind_of_order_is_decided_in_this_method": true, "net_moment_μB_per_formula_unit": 0.33, "magnetisation_T": 0.038, "site_moments_μB": {"V": [0.57, -0.88], "Mo": -0.04}, "spin_polarisation_at_fermi_level_percent": 2, "list_of_orders": [{"order": "the ground state's order (spins opposed in 2/3 of the V–V pairs at 2.68 Å and 2/3 at 4.35 Å)", "energy_meV_per_magnetic_atom": -5.9}, {"order": "spins opposed in 2/3 of the V–V pairs at 2.68 Å and 1/3 at 4.35 Å (0.3 μB on V)", "energy_meV_per_magnetic_atom": -0.4}, {"order": "no moments", "energy_meV_per_magnetic_atom": 0}]}, "ground_state": {"method": "r²SCAN", "program": "dft", "energy_above_hull_meV_per_atom": 15}, "notes_on_the_results": {"notes": ["By their coarse meshes of k-points, the list's energies can be several meV off.", "Spins are opposed in 2/3 of the V–V pairs at 2.68 Å. DFT often gives a metal weak moments that the real one lacks, so this one's may not be real.", "This is the lowest state found from eight collinear starts. The list's distances and energies, per V, are from rougher runs with fewer k-points, on the structure relaxed from parallel spins. With the two compared states relaxed and with the full k-points, this state lies 7.2 meV per V below the state without moments."]}}